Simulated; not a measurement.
{"formula": "SrNiF5", "space_group": "P2_1/c", "property": "a calculation that gave no result", "of": {"calculation": "magnetocrystalline anisotropy", "settings": {"functional": "r2SCAN", "self-consistent": false}}, "method": {"name": "magnetocrystalline anisotropy, for the crystal as relaxed in r²SCAN+U (U = 2.4 eV on Ni)", "program": "dft"}, "notes": ["The remaining notes are on the crystal's structure and ground state.", "In our tests on five chlorides and bromides, the gap in r²SCAN with a U was up to 1.5 eV too narrow. We have tested no fluoride, whose gap may be several eV too narrow.", "r²SCAN+U can choose the wrong magnetic order, or give one to a crystal that really has none."], "caution": "The crystal's structure or ground state is in some doubt; see the notes after the results.", "structure": {"cell": {"a": 5.343, "b": 8.658, "c": 8.306, "beta": 111.93}, "sites": [["Sr", "4e", 0.0428, -0.0196, 0.2671], ["Ni", "4e", 0.3536, 0.2461, 0.5855], ["F", "4e", 0.007, 0.1816, 0.4965], ["F", "4e", 0.2488, 0.0552, 0.0457], ["F", "4e", 0.2944, 0.7071, 0.3326], ["F", "4e", 0.3034, 0.2397, 0.321], ["F", "4e", 0.5643, 0.5467, 0.873]], "relaxed_in": "r²SCAN+U (U = 2.4 eV on Ni)", "starting_structure": "a guess, made by putting other elements into a known structure and scaling its cell"}, "ground_state": {"method": "r²SCAN+U", "program": "dft", "energy_above_hull_meV_per_atom": 15, "magnetic_order": "antiferromagnetic"}, "notes_on_the_results": {"notes": ["The anisotropy is not settled, since second variation couldn't be solved, and self-consistent runs alone aren't made for an order of so low a symmetry. The finest k-mesh has 36 points, with a smearing of 0.05 eV.", "The remaining notes are on the crystal's structure and ground state.", "The crystal's relaxation moved far from the starting structure.", "The crystal lies 15 meV per atom above another structure of this formula, one built by analogy with a form of BaMnF₅, in space group P2_12_12_1."]}, "run_times": {"this_calculation": ["r²SCAN single point with force-theorem magnetic anisotropy, stopped by an error (28 atoms, 36 k-points, spin-polarised): 1.7 min on 16 vCPUs (AMD EPYC).", "r²SCAN single point (28 atoms, 36 k-points, spin-polarised): 50 s on 16 vCPUs (AMD EPYC).", "pymatgen, Ewald sums of magnetic dipoles: 1 s on 4 vCPUs (Intel Xeon).", "Together these used 41 vCPU-minutes."]}}